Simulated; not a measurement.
{"formula": "MgP6N12H4", "space_group": "Cmce", "property": "lattice thermal conductivity", "of": {"temperature_K": 600}, "method": {"name": "the phonons' Boltzmann equation with three-phonon, four-phonon and isotope scattering, and wave-like tunnelling between branches, on forces from r²SCAN", "program": "The DFT code, phono3py 4.13 and FourPhonon 1.3, with our own scripts for the force constants", "known_error": "In our tests near 300 K, some in PBEsol, crystals that were too anharmonic for this method or had imaginary modes came out at 0.3 to 4 times the measured value."}, "notes": ["The crystal is taken as perfectly ordered, and any mixing of its elements on one kind of site, as in a solid solution, would usually lower the conductivity, and greatly if their masses differ widely.", "An element's sites are numbered in the order in which the structure lists them.", "Wavevectors q are in the reciprocal axes of the conventional cell.", "The remaining notes are on the crystal's structure and ground state.", "The gap in r²SCAN is typically 20 to 30% too narrow, by our tests."], "caution": "Some of these results are doubtful; see the notes after them.", "values": {"conductivity_W_per_m_K": null}, "structure": {"cell": {"a": 8.441, "b": 4.838, "c": 21.483}, "sites": [["Mg", "4a", 0, 0, 0], ["P", "8f", 0, 0.0965, 0.2889], ["P", "16g", 0.1646, 0.0041, 0.413], ["N", "8f", 0, 0.0772, 0.774], ["N", "8f", 0, 0.13, 0.4377], ["N", "16g", 0.1525, 0.0212, 0.3343], ["N", "16g", 0.1844, 0.1844, 0.0658], ["H", "16g", 0.2398, 0.0154, 0.1872]], "relaxed_in": "r²SCAN", "starting_structure": "a calculated one from the Materials Project"}, "ground_state": {"method": "r²SCAN", "program": "dft", "energy_above_hull_meV_per_atom": 0, "magnetic_order": "none"}, "notes_on_the_results": {"notes": ["The conductivity isn't settled, since the calculation gives its phonons a mean width of 24.4% of their frequencies, counting none as over 100%, which is too wide for the method, whose limit is 8%. That width may be the method's error, since the crystal has stiff bonds, with phonons up to 3406 cm⁻¹, and where such bonds swing, as in a molecular ion, this method can overstate four-phonon scattering. Without four-phonon scattering, whose calculated rates are unsure once they are so high, the mean width would be 2.3%. The fitted force constants give no imaginary phonon.", "The mesh of phonons is too coarse for it. The solution itself came to 3.35 W/(m K), as a mean over directions. That and the figures below may be far off, and count as no values. In our tests, crystals that were too anharmonic mostly came out at 0.4 to 0.9 times their measured conductivities, but CuI at 4 times. The force constants were fitted to the forces in 36 randomly displaced supercells, with Born charges found by perturbation theory with r²SCAN.", "By direction, the solution came to 3.15 W/(m K) along a, 4.06 along b and 2.84 along c.", "The heat capacity is 3.28 MJ/(m³ K). In displacements as large as classical thermal motion's, the cubic forces are 17% of the harmonic ones. The strongest bonds set that figure, which says little of a loosely held atom. Over all the modes, most of which carry little heat, the phonons' widths are on average 24.4% of their frequencies, and would be 2.3% without four-phonon scattering. Four-phonon collisions make 44% of the scattering of those that carry the heat.", "Half of the heat is carried by phonons below 94 cm⁻¹, and nine tenths below 409, in a spectrum that reaches 3406 and whose widest gap runs from 1384 to 3371. Half is carried by free paths of over 9.5 nm, in modes that hold 0.57% of the heat capacity. Half is carried by phonons that are faster than 4.4 km/s, and half by those that live longer than 2.5 ps. These medians follow whichever modes still carry the heat, so more scattering can raise them.", "By frequency, in steps of 100 cm⁻¹ from zero, the shares of the heat are 54, 28, 6, 2, 2, 1, 0, 1, 1 and 2%, with 5% above 1000. By branch, counted from the lowest at each wavevector, the first 6 carry 19, 15, 12, 4, 5 and 9%, and the other 132 together 35%.", "These are the 8 modes with the largest shares of the heat on this mesh of 90 wavevectors, each with its number of equivalent wavevectors, its frequency, speed and lifetime, and their joint share: branch 3 at q = (0, 0, 1/3), ×2, 44 cm⁻¹, 8.3 km/s, 20 ps, 7.1%; branch 6 at q = (0, 0, 1/3), ×2, 86 cm⁻¹, 7.8 km/s, 10 ps, 6.4%; branch 2 at q = (0, 1/5, 1/3), ×4, 86 cm⁻¹, 5.2 km/s, 4.3 ps, 4.9%; branch 1 at q = (0, 1/5, 1/3), ×4, 79 cm⁻¹, 5.0 km/s, 4.6 ps, 4.8%; branch 2 at q = (0, 1/5, 0), ×2, 83 cm⁻¹, 5.5 km/s, 5.7 ps, 4.2%; branch 1 at q = (1/3, 0, 0), ×2, 69 cm⁻¹, 5.5 km/s, 5.2 ps, 3.6%; branch 1 at q = (1/3, 0, 1/3), ×4, 72 cm⁻¹, 4.1 km/s, 5.4 ps, 3.6%; branch 1 at q = (0, 1/5, 0), ×2, 72 cm⁻¹, 5.1 km/s, 4.4 ps, 2.8%. The modes nearest Γ also stand for the longer waves that the mesh misses, so their shares, and those of the lowest frequencies, depend on the mesh. The four-phonon rates are sampled at random, so the lifetime and share of a mode that is scattered mostly that way can be far off.", "It would be 101% higher without four-phonon scattering, the same with one isotope of each element, and the same by relaxation times. The rise without four-phonon scattering is more than those collisions' share suggests, partly since it rests on modes with little other scattering, which are sampled coarsely. Tunnelling between modes gives 33% of it, or 1.1 W/(m K), which is left out of the shares of the heat above. Our own correction for the longest sound waves, which phono3py's mesh samples poorly, gives 5% of the conductivity. In grains of 100 nm, whose walls scatter every phonon, it is 2.98 W/(m K), or 89% as much. That includes 1.1 W/(m K) of tunnelling, which was calculated again with the walls' scattering added to the modes' widths. Of the heat in those grains, tunnelling aside, half is carried below 109 cm⁻¹ and nine tenths below 527, and the lowest three branches carry 42%. With tunnelling, the conductivity within such a grain is 2.94 W/(m K) along a, 3.67 along b and 2.35 along c. Tunnelling isn't calculated again for the mean values without four-phonon scattering and with one isotope of each element, but is held at 1.1 W/(m K).", "By the fitted force constants, the lowest optical mode at Γ is 65 cm⁻¹, moving the atoms mostly along a, with 51% of its kinetic energy on P (30% on P2 and 21% on P1) and 47% on N (18% on N3 and 13% on N4); and the lowest mode of the waves that double the cell, at q = (0, 0, 1/2), is 38 cm⁻¹, moving the atoms mostly along a, with 49% of its kinetic energy on P (32% on P2 and 17% on P1) and 45% on N (15% on N3 and 15% on N4). Under 40 cm⁻¹ the fit can be off by tens of cm⁻¹, and can hide a weak instability. A mode can be low because its atoms are heavy, so these shares needn't show which atom is held most loosely.", "At 600 K its phonons are strongly damped. Heat then also shifts their frequencies, which is left out, and can change the value by a third or more. The widths and the four-phonon share may be too high, and the conductivity too low, since the crystal has stiff bonds, with phonons up to 3406 cm⁻¹, and where such bonds swing, as in a molecular ion, this method can overstate four-phonon scattering. Hydrogen's zero-point motion is large, and its effect on the force constants is left out. In our test, r²SCAN gave LiH 1.5 times its measured conductivity, and NaH 3 times a pressed pellet's.", "A separate calculation of its harmonic spectrum, by frozen waves, found no imaginary mode at its own wavevectors."]}, "run_times": {"this_property": ["Drawing of randomly displaced supercells: 4 s on 4 vCPUs (Intel Xeon).", "r²SCAN single point, 40 runs: from 10 s (138 atoms, 3 k-points) to 32 s (230 atoms, 4 k-points) on 16 vCPUs, summing to 12 min.", "r²SCAN DFPT permittivity and Born charges with their ground state (46 atoms, 24 k-points, further k-points of its own for the field's response): 31 s on 16 vCPUs (AMD EPYC).", "phono3py and FourPhonon, phonon Boltzmann transport with three-phonon scattering and randomly sampled four-phonon processes, after a fit of force constants to given forces (46 atoms, 90 three-phonon q-points): 11 min on 16 vCPUs (AMD EPYC).", "Together these used 6.5 vCPU-hours."]}}